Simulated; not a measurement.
{"formula": "HfTi2Mn", "space_group": "Immm", "property": "orbital make-up of the electronic states", "method": {"name": "r²SCAN, with Löwdin's projections of the states", "program": "our DFT code", "known_error": "In our tests on 61 crystals, our DFT code and VASP agreed within 0.05 eV on a centre and 1 point on a share nine times in ten, but another choice of orbitals often changes a share by 10 to 60% of itself, and typically moves a centre by 0.1 eV, or by 0.3 for an early metal's d and 0.7 for a metal's p."}, "notes": ["Our DFT code projects the states on free atoms' orbitals, made orthogonal by Löwdin's method, and our own script averages over energy, so counts and shares are approximate.", "A shell's centre is the mean energy of the middle 80% of its filled states, over all its element's atoms, and its marks are the means around their 10% and 90% points. Its count includes its share of the bonds, so a formally empty shell has one too.", "Energies are from the Fermi level, and states are counted down to −12 eV, or −17 for Hf 5d and Ti 3d. A shell may have gaps between its marks, so its centre is a mean and needn't be a level. Weight in a distant band can pull a mark far out, and the centre too.", "Densities of states are of both spins, and are converged to about 5%, except beside narrow peaks and in dips. Those at the Fermi level are averaged over about 0.1 eV, so beside a steep edge they take in its tail.", "The rest of the states lies in shells that aren't named, such as most elements' outer s, or in no orbital, as between the atoms. Most metals' empty p shells aren't projected on, so their neighbours' counts and shares take in part of that weight.", "These states are calculated without spin–orbit coupling, which would split Hf 5d."], "values": {"filled_shells": {"Hf 5d": {"electrons_per_atom": 3.2, "centre_eV": -1.88, "lower_mark_eV": -3.3, "upper_mark_eV": -0.6}, "Ti 3d": {"electrons_per_atom": 2.9, "centre_eV": -1.49, "lower_mark_eV": -2.9, "upper_mark_eV": -0.4}, "Mn 3d": {"electrons_per_atom": 6.0, "centre_eV": -1.41, "lower_mark_eV": -2.7, "upper_mark_eV": -0.7}}, "states_at_the_fermi_level_per_eV_per_atom": 0.61, "mean_states_per_eV_per_atom_in_ranges_from_the_fermi_level": {"−1.5 to 0 eV": 1.54, "−0.3 to 0 eV": 0.63, "0 to 0.3 eV": 0.68, "0 to 1.5 eV": 0.97}, "shares_at_the_fermi_level_percent": {"Ti 3d": 56, "Hf 5d": 14, "Mn 3d": 12, "the rest": 17}, "states_at_the_fermi_level_per_eV_per_atom_of_its_element": {"Hf 5d": 0.34, "Ti 3d": 0.68, "Mn 3d": 0.29}}, "structure": {"cell": {"a": 3.103, "b": 4.584, "c": 9.245}, "sites": [["Hf", "2a", 0, 0, 0], ["Ti", "4j", 0.5, 0, 0.2892], ["Mn", "2c", 0.5, 0.5, 0]], "relaxed_in": "r²SCAN", "starting_structure": "a calculated one from the Alexandria database"}, "ground_state": {"method": "r²SCAN", "program": "our DFT code", "energy_above_hull_meV_per_atom": 21, "magnetic_order": "none"}, "notes_on_the_results": {"notes": ["Within 1.5 eV of the Fermi level the density of states, per eV and atom and averaged over about 0.1 eV, is highest (2.68) at −1.15 eV. It stays above half of that from −1.53 to −0.63 eV, which reaches beyond those 1.5 eV. Within 1.5 eV of the Fermi level it is lowest (0.59) at −0.10 eV."]}, "run_times": {"this_property": ["Our DFT code, r²SCAN single point with density of states (4 atoms, 12×12×12 k-mesh, 22×22×22 k-mesh for the density of states): 22 s on 16 vCPUs (AMD EPYC)."]}}